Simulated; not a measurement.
{"formula": "TmAcW2N6", "space_group": "C2/c", "property": "refractive index and optical absorption", "method": {"name": "r²SCAN by independent particles, moved to HSE06's gap, without excitons, local fields, phonons or spin–orbit coupling", "program": "our DFT code", "known_error": "We have no test with 4f electrons held in the core, and in our tests on 54 other crystals with direct gaps over 1.2 eV, it missed the refractive index measured below the gap by 3% on average."}, "notes": ["If p, d or f levels of W form a band edge, spin–orbit coupling mixes them, which can brighten a weak or forbidden transition, though not one that parity forbids, and can shrink the spread between polarisations. The 4f electrons of Tm are held in the core, so every transition from or to them is missing, and the real crystal can absorb light below these onsets.", "The onsets share the error of HSE06's gap. In our tests on six semiconductors with 4f electrons in the core, HSE06's gap was narrower than the measured one, mostly an edge of absorption, by 0.35 eV on average and by up to 0.6.", "Coordinates of k are in the reciprocal axes of the conventional cell.", "The remaining notes are on the crystal's structure and ground state.", "Tm is calculated as trivalent, with its 4f electrons held in the core, so their moment and levels are left out. Its PAW file is pslibrary's, regenerated with an added f projector that was set by agreement with VASP.", "Tm's empty 4f level may really lie below the conduction band, and narrow the gap.", "The gap in r²SCAN is usually too narrow, unless a real 4f level lies inside it.", "The ground state's values with spin–orbit coupling are our DFT code's without it, plus the changes that VASP finds in r²SCAN, since our DFT code can't add it with our PAW files that hold 4f electrons in the core."], "caution": "Some of these results are doubtful; see the notes after them.", "structure": {"cell": {"a": 10.689, "b": 9.951, "c": 6.102, "beta": 106.55}, "sites": [["Tm", "4e", 0, 0.0866, 0.25], ["Ac", "4e", 0, 0.6903, 0.25], ["W", "8f", 0.2135, 0.4088, 0.2801], ["N", "8f", 0.107, 0.0965, 0.6345], ["N", "8f", 0.1424, 0.2484, 0.1853], ["N", "8f", 0.1467, 0.4818, 0.5163]], "relaxed_in": "r²SCAN", "starting_structure": "a calculated one from the Alexandria database"}, "values": {"refractive_index_at_long_wavelengths": 2.54, "electronic_permittivity": 6.45, "refractive_index_at_589_nm": 2.68, "refractive_index_at_589_nm_by_polarisation": {"at 31° from a": 2.6, "along b": 2.68, "at 48° from c": 2.75}, "birefringence_at_long_wavelengths": 0.13, "birefringence_at_589_nm": 0.144, "abbe_number": 14, "onset_of_direct_absorption_at_1_per_μm_eV": 3.46, "onset_above_band_gap_eV": 0.2, "onset_of_direct_absorption_at_10_per_μm_eV": 3.68, "direct_absorption_at_589_nm_per_μm": 0, "efficiency_of_an_ideal_solar_cell_0.5_μm_thick_by_direct_absorption_percent": 1.3}, "ground_state": {"method": "r²SCAN", "program": "our DFT code", "energy_above_hull_meV_per_atom": 0, "magnetic_order_without_4f_moments": "none"}, "notes_on_the_results": {"notes": ["Every transition is moved up by 0.67 eV, which makes the least direct gap 3.45 eV, as in HSE06. The band gap in HSE06 is 3.26 eV, and without phonons nothing is absorbed between the two.", "The transition across r²SCAN's least direct gap, at a point near k = (0.04, 0, 0.05), is weak: its Kane energy 2|p|²/m is 0.32 eV, as a mean over polarisations. The first transition at that point whose mean Kane energy is 1 eV or more lies 1.26 eV higher.", "Some polarisation reaches 1 per μm at 3.45 eV, and at 3.57 eV all of them do, a spread of 0.11 eV. The first polarisation lies nearly perpendicular to the ab plane and the last at 5° from a, 82° apart.", "Up to 10 eV, the mean ε₂, smoothed by 0.1 eV, has a peak of 7.7 at 4.9 eV.", "Spin–orbit coupling, which is left out, narrows the least direct gap by an estimated 0.05 eV, and may move the onsets by as much."]}, "run_times": {"this_property": ["Our DFT code, HSE06 single point with band energies (20 atoms, 36 k-points, bands at 8 k-points): 7.2 min on 32 vCPUs (Intel Xeon).", "Our DFT code, r²SCAN single point with independent-particle optics, 2 runs (20 atoms, 48 k-points): 59 s (1 k-point for the optics, 87 empty bands) and 15 min (119 empty bands, k·p interpolation between the k-points) on 4 vCPUs (Intel Xeon).", "Together these used 4.9 vCPU-hours."]}}